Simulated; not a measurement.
{"formula": "Ba3Y2O6", "space_group": "I4/mmm", "property": "surface energy and band edges", "of": {"face": "(1 0 3)", "termination": "Ba, with 2 O at 0.75 Å beneath it as cut"}, "method": {"name": "r²SCAN on a slab, with HSE06 for the band edges that are marked so", "program": "dft", "known_error": "In our tests on ten faces, ionisation energies were on average 0.4 eV off in HSE06 and 0.8 in r²SCAN, and up to 1.1 and 1.7 too low (MgO), and seven faces' affinities 0.3 and 0.4 eV off on average, and up to 0.9 and 1.2; the surface energy is untested."}, "notes": ["The band edges are the crystal's own, and leave out the face's states in the gap.", "The cut breaks 21.8 Ba–O (2.82 to 3.11 Å) and 3.6 Y–O (2.22 Å) bonds per nm², for the two new faces together.", "The slab is bare and stoichiometric. A learned potential (PET-OMat) chose its cut and starting positions, from which r²SCAN relaxed it, with its middle held. A reconstruction may have been missed.", "The remaining notes are on the crystal's structure and ground state.", "The gap in r²SCAN is typically 20 to 30% too narrow, by our tests."], "caution": "Some of these results are doubtful; see the notes after them.", "values": {"surface_energy_J_per_m2": 0.76, "ionisation_energy_eV": 3.16, "electron_affinity_eV": 0.16, "ionisation_energy_hse06_eV": 3.77, "electron_affinity_hse06_eV": -0.22, "gap_at_face_eV": 2.0, "filled_surface_states_above_valence_top_eV": 0.23, "empty_surface_states_below_conduction_bottom_eV": 0.77, "tensile_surface_stress_averaged_over_directions_N_per_m": 0.1, "outer_atoms_move_out_from_slab_middle_A": {"Ba": -0.22}}, "structure": {"cell": {"a": 4.374, "c": 21.475}, "sites": [["Ba", "2a", 0, 0, 0], ["Ba", "4e", 0, 0, 0.1828], ["Y", "4e", 0, 0, 0.3987], ["O", "4e", 0, 0, 0.3001], ["O", "8g", 0, 0.5, 0.0826]], "relaxed_in": "r²SCAN", "starting_structure": "a calculated one from the Materials Project", "slab": {"atoms": 55, "thickness_A": 18.7, "surface_cell": {"a": 4.37, "b": 12.77, "gamma": 99.9}}}, "ground_state": {"method": "r²SCAN", "program": "dft", "energy_above_hull_meV_per_atom": 48, "magnetic_order": "none"}, "notes_on_the_results": {"notes": ["The lowest of the face's empty states lies only 0.93 eV under the vacuum level, and so may reach well outside the face.", "The surface stress isn't converged with thickness: a thinner slab gives 0.3 N/m.", "The remaining notes are on the crystal's structure and ground state.", "Learned potentials relaxed some other structures of this formula and put them higher, and DFT didn't calculate them, so one may still be lower."]}, "run_times": {"this_property": ["The learned potential PET-OMat, first guess at the structure, which DFT may not use (11 atoms): 8 s on 4 vCPUs (Intel Xeon).", "The learned potential PET-OMat, screening and relaxations of candidate slabs, 3 runs (at most 128 atoms): from 85 s (1 face) to 6.1 min (13 faces) on 16 vCPUs, summing to 10 min.", "r²SCAN relaxation in a fixed cell (33 atoms, 8 k-points, cell with vacuum, 6 steps): 46 s on 4 vCPUs (Intel Xeon 6975P-C).", "r²SCAN relaxation in a fixed cell, 4 runs (8 k-points, cell with vacuum): from 28 s (44 atoms, 6 steps) to 51 s (55 atoms, 8 steps) on 16 vCPUs (AMD EPYC), summing to 2.4 min.", "r²SCAN single point, 7 runs: from 7 s (11 atoms, 60 k-points) to 35 s (22 atoms, 15 k-points, cell with vacuum) on 4 vCPUs, summing to 2.6 min.", "r²SCAN single point, 4 runs (cell with vacuum): from 18 s (33 atoms, 10 k-points) to 30 s (44 atoms, 15 k-points) on 16 vCPUs (AMD EPYC), summing to 97 s.", "r²SCAN single point with band energies, 3 runs (cell with vacuum): from 53 s (55 atoms, 10 k-points, bands at 24 k-points) to 76 s (44 atoms, 15 k-points, bands at 35 k-points) on 16 vCPUs (AMD EPYC), summing to 3.1 min.", "r²SCAN single point with band energies, 2 runs (11 atoms, bands at 1 k-point): 7 s (64 k-points) and 7 s (49 k-points) on 4 vCPUs (AMD EPYC).", "HSE06 single point (11 atoms, 64 k-points): 8 s on 16 vCPUs (AMD EPYC).", "HSE06 single point, 3 runs (cell with vacuum): from 26 s (22 atoms, 6 k-points) to 51 s (33 atoms, 9 k-points) on 16 vCPUs (AMD EPYC), summing to 2.0 min.", "r²SCAN relaxation in a fixed cell (22 atoms, 8 k-points, cell with vacuum, 6 steps): 42 s on 4 vCPUs (Intel Xeon 6975P-C).", "r²SCAN single point (22 atoms, 45 k-points): 13 s on 4 vCPUs (Intel Xeon 6975P-C).", "Together these used 5.5 vCPU-hours.", "These runs were for 3 cuts of its faces together."]}}